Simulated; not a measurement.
{"formula": "ZrNiGe", "space_group": "F-43m", "property": "spin–orbit splittings at the band edges", "method": {"name": "r²SCAN with spin–orbit coupling", "program": "dft", "known_error": "In our tests on 11 semiconductors with no atom heavier than tellurium, r²SCAN's split-off energies were typically 5% under the measured ones (in Carrier and Wei, arXiv:cond-mat/0403409), while its gaps are usually too narrow, and its spin splittings have had only one test against measurement (Sakano et al., arXiv:1205.3005)."}, "notes": ["The bands, and so the gap, were made self-consistent with spin–orbit coupling, with no atom moved.", "The remaining notes are on the crystal's structure and ground state.", "In an intermetallic compound, boride, carbide or silicide of a transition metal, the gap in r²SCAN can be too wide as well as too narrow."], "values": {"r²SCAN_gap_without_the_coupling_eV": 0.82, "r²SCAN_gap_with_the_coupling_eV": 0.81, "valence_top_at": "Γ", "conduction_bottom_at": "X", "valence_split_off_energy_eV": 0.025, "valence_spin_splitting_meV": 0, "conduction_spin_splitting_meV": 0, "conduction_spin_splitting_coefficient_α_eV_Å": "under 0.05"}, "structure": {"cell": {"a": 5.856}, "sites": [["Zr", "4a", 0, 0, 0], ["Ni", "4c", 0.25, 0.25, 0.25], ["Ge", "4b", 0.5, 0.5, 0.5]], "relaxed_in": "r²SCAN", "starting_structure": "a guess, made by putting other elements into another crystal's structure, and relaxing or resizing it with learned potentials"}, "ground_state": {"method": "r²SCAN", "program": "dft", "energy_above_hull_meV_per_atom": 0, "magnetic_order": "none"}, "notes_on_the_results": {"notes": ["Without the coupling, the valence edge at Γ is a threefold level. With it, the edge there is fourfold, counting spins, and a twofold level lies 25 meV lower, which is the split-off energy.", "Without the coupling, the conduction edge isn't a threefold level that lies clear of the other bands, so it gets no split-off energy.", "Spins at the valence edge: the band's two branches lie within 1 meV of each other. At Γ the level is fourfold, or nearly, so no one linear coefficient describes it.", "Spins at the conduction edge: the band's two branches lie within 1 meV of each other. Near X they have no splitting that is linear in k, or one with a coefficient under 0.05 eV Å. The fit gives about 0.041, which is too small to be resolved here."]}, "run_times": {"this_property": ["r²SCAN+SOC single point with band energies (3 atoms, 7×7×7 k-mesh, with a search for the band edges over many further k-points): 11 s on 4 vCPUs (AMD EPYC)."]}}